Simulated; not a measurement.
{"material": "amorphous SiO₂/largely crystalline HfO₂ with an oxide layer of 75% La and 25% Li", "family": "dipole layers between amorphous silica and largely crystalline hafnia", "design": {"dopant": "La", "codopant": "Li", "share": 25}, "added_cations_1e14_per_cm2": {"La": 5.44, "Li": 1.81}, "method": "Learned potentials made this structure. NEP89 quenched the two films, and PET-MAD relaxed them, and then, with every mass set to 25 u, melted the middle of the stack at 5000 K, held it at 3200 K for 4.5 ps, cooled it to 1400 K in 9 ps and then to 100 K, and relaxed it. r²SCAN at 500 eV (PAW, Γ point, dipole correction) then relaxed it for up to 12 steps, towards 0.12 eV/Å. Atoms tagged 0 stayed where the potentials put them, and those tagged 2 moved as one body. The undoped stacks' and crystalline oxides' values were calculated beforehand in the DFT code, with the same PAW files. A threshold shift is the vacuum step of a blank, which is the same stack with a layer of HfO₂, less this stack's.", "check_against_measurements": "This method missed its check: for six elements, differences between mean shifts were 0.32 V off, where 0.25 was allowed and predicting no change gives 0.44. That supports a large change's direction, and not its size. The other quantities are unchecked. No measured shift was compared for Li.", "limits": "There is no silicon channel, gate metal or fixed charge, and the layer was put at the interface by hand. The potentials have no explicit long-range electrostatics. PET-MAD's energies favour large dipoles more than r²SCAN's do, so it probably exaggerates differences between layers. The slab's free faces can set its gap. The melt's height is fixed by an assumed volume for each oxide, which the added thickness mostly repeats.", "note": "This is one small glass. Its step scatters from glass to glass by 0.6 to 1.2 V, depending on the layer, so only the mean of many is a prediction. A state's shares are as the DFT code divides it among the atoms, and another division would give other shares.", "zero_of_the_shifts": "The blank only adds HfO₂ to HfO₂, which should shift nothing, yet its vacuum step lies 0.26 ± 0.05 V from that of the stack with no layer, for an unknown cause. So the zero of these shifts is unsure by about that much, and those from the blank were mostly more negative than the measured ones.", "threshold_shift_of_all_cells_V": {"mean": -0.738, "standard_error": 0.068, "cells": 127, "mean_from_the_stack_with_no_layer": -0.471}, "r2SCAN": {"vacuum_step_hafnia_less_silica_eV": -1.708, "slab_gap_eV": 4.193, "highest_filled_state_shares": {"O": 0.95, "Si": 0.03, "Hf": 0.0, "La": 0.02, "Li": 0.0}, "lowest_empty_state_shares": {"O": 0.39, "Si": 0.0, "Hf": 0.61, "La": 0.0, "Li": 0.0}, "threshold_shift_V": 0.013, "largest_force_left_eV_per_angstrom": 0.098, "dopants": {"La": {"effective_coordination_number": 5.53, "oxygen_bond_angstrom": 2.44, "share_of_its_oxygens_on_Si": 0.43, "share_of_its_oxygens_on_Hf": 0.6}, "Li": {"effective_coordination_number": 3.4, "oxygen_bond_angstrom": 1.96, "share_of_its_oxygens_on_Si": 0.5, "share_of_its_oxygens_on_Hf": 0.62}}, "Si_O_Si_bridges": 42, "oxygens_on_one_Si": 12, "O_O_bonds": 0}, "structure_from_the_learned_potentials": {"cell_angstrom": [10.5, 10.5, 29.0], "elements": "O O O O O Si Si O O O O O O O Si O O Si O O O Si Si Si Si O O Si O O O Si O Si O O O O O O O Si O O O Si O Si O O Si Si O O Si O Si O O Si Si O O O Si O Si O O Si O Si O O O O Hf Hf O Hf Hf O O O O O O O O Hf O O Hf Hf O Hf O Hf Hf O O O Hf O Hf Hf O Hf O Hf O O O O Hf O Hf Hf O Hf O Hf O Hf O O O O O O O O O O O O O O O Hf Hf Hf O O O O O O La O O Li La La La La O La O Li O O", "tags": "000100001100000111100001011101001111100100100110101111101101001110011110211212212211111222212122211111211222112122121222111211122212112221212112111111111111111111", "positions_angstrom": [[8.595, 2.858, 5.324], [7.49, 2.323, 7.634], [4.572, 2.184, 7.918], [6.924, 6.483, 13.246], [8.938, 7.068, 8.575], [7.246, 3.088, 6.225], [4.482, 1.883, 6.329], [7.182, 4.684, 6.508], [1.66, 0.182, 15.204], [3.122, 2.124, 10.151], [0.291, 10.341, 7.988], [3.583, 8.041, 5.872], [9.866, 8.601, 6.282], [5.073, 6.066, 6.436], [10.054, 2.414, 5.926], [7.806, 2.357, 11.832], [1.026, 7.755, 11.964], [4.215, 2.956, 9.341], [2.11, 5.435, 14.766], [5.875, 2.416, 5.645], [7.478, 7.368, 6.474], [3.532, 6.531, 6.476], [8.811, 2.454, 8.556], [8.407, 6.423, 12.471], [6.568, 6.095, 7.011], [8.205, 3.577, 9.648], [3.122, 7.638, 10.376], [3.118, 4.943, 13.607], [2.935, 6.519, 7.997], [3.52, 3.38, 13.602], [10.207, 0.818, 5.588], [3.209, 9.513, 6.46], [2.547, 5.626, 12.225], [1.328, 9.377, 12.02], [2.651, 9.49, 13.054], [4.491, 9.908, 10.308], [9.095, 1.171, 9.474], [2.65, 5.409, 5.662], [6.499, 6.269, 8.632], [9.591, 9.367, 10.39], [4.184, 0.282, 6.084], [2.167, 3.931, 6.203], [1.303, 5.828, 10.008], [8.343, 9.506, 8.101], [10.048, 2.59, 7.536], [7.7, 6.812, 9.61], [5.666, 2.705, 10.148], [9.527, 10.202, 8.998], [6.319, 4.501, 11.732], [0.786, 3.398, 5.5], [6.061, 5.077, 13.232], [7.342, 1.108, 12.743], [4.33, 10.348, 14.822], [7.226, 8.199, 10.315], [2.034, 6.728, 11.18], [2.064, 4.099, 7.838], [3.224, 9.168, 9.713], [8.059, 6.155, 19.68], [1.741, 9.798, 5.864], [7.03, 3.337, 10.797], [8.673, 8.107, 7.306], [3.147, 9.31, 8.062], [0.265, 10.365, 12.694], [8.758, 8.034, 12.484], [8.251, 9.013, 11.28], [3.262, 2.797, 5.799], [2.335, 5.307, 8.908], [8.27, 5.988, 10.885], [2.874, 8.362, 15.619], [2.854, 9.716, 14.697], [7.433, 10.272, 11.824], [0.245, 10.005, 6.398], [4.145, 2.693, 23.609], [2.734, 4.125, 17.687], [2.86, 9.558, 19.294], [1.704, 2.692, 23.67], [9.332, 1.082, 19.563], [2.853, 4.442, 23.244], [9.353, 7.941, 21.655], [8.801, 7.99, 16.412], [0.265, 6.191, 22.145], [9.394, 9.697, 23.606], [5.298, 6.201, 19.971], [2.862, 6.347, 19.065], [9.627, 9.748, 15.829], [5.153, 7.888, 17.841], [9.874, 6.494, 15.681], [9.393, 2.696, 23.608], [6.952, 2.694, 23.663], [2.852, 0.942, 23.243], [6.633, 0.944, 21.844], [8.108, 2.775, 19.727], [8.099, 4.443, 23.237], [3.88, 4.485, 19.399], [1.704, 9.69, 23.668], [0.266, 2.693, 22.139], [9.356, 0.95, 21.652], [10.246, 0.663, 14.493], [3.867, 0.993, 19.451], [5.375, 9.665, 19.954], [2.617, 1.229, 17.834], [10.483, 1.238, 17.952], [2.852, 7.94, 23.245], [2.756, 2.757, 19.864], [1.387, 2.756, 18.353], [5.515, 6.194, 22.135], [6.629, 4.444, 21.846], [8.1, 7.943, 23.237], [7.864, 8.267, 18.35], [6.663, 2.671, 18.311], [4.105, 0.944, 21.658], [6.865, 9.362, 16.139], [6.953, 6.194, 23.661], [4.146, 9.696, 23.615], [9.425, 7.76, 19.603], [4.104, 7.948, 21.658], [3.977, 7.91, 19.557], [8.102, 0.944, 23.235], [1.381, 0.943, 21.854], [0.268, 9.691, 22.139], [0.065, 6.145, 20.02], [9.28, 4.48, 19.456], [5.271, 2.642, 19.927], [5.515, 2.693, 22.136], [10.378, 7.863, 17.807], [7.004, 2.308, 16.364], [0.038, 4.291, 17.836], [1.379, 4.444, 21.858], [1.706, 6.191, 23.676], [4.148, 6.194, 23.612], [5.229, 0.966, 17.902], [6.954, 9.694, 23.663], [7.105, 6.657, 16.327], [10.216, 9.694, 19.936], [9.35, 4.45, 21.653], [4.102, 4.448, 21.655], [9.394, 6.193, 23.617], [0.097, 2.764, 20.024], [1.381, 7.938, 21.857], [6.345, 9.721, 18.101], [5.514, 9.695, 22.14], [6.623, 6.098, 18.256], [6.505, 4.039, 14.364], [6.631, 7.945, 21.846], [8.268, 0.879, 14.028], [7.724, 0.599, 18.505], [5.392, 4.431, 18.023], [1.915, 9.861, 10.565], [1.259, 9.863, 17.515], [5.824, 1.388, 13.188], [9.33, 5.416, 13.266], [7.752, 0.568, 15.842], [4.968, 2.256, 15.211], [3.952, 0.98, 11.787], [8.694, 4.16, 15.434], [5.332, 7.889, 15.27], [3.742, 4.543, 9.481], [1.467, 5.991, 16.961], [10.217, 2.495, 15.093], [0.402, 6.148, 13.966], [4.61, 5.737, 13.714], [7.88, 4.45, 17.853]]}, "structure_after_r2SCAN": {"cell_angstrom": [10.5, 10.5, 29.0], "elements": "O O O O O Si Si O O O O O O O Si O O Si O O O Si Si Si Si O O Si O O O Si O Si O O O O O O O Si O O O Si O Si O O Si Si O O Si O Si O O Si Si O O O Si O Si O O Si O Si O O O O Hf Hf O Hf Hf O O O O O O O O Hf O O Hf Hf O Hf O Hf Hf O O O Hf O Hf Hf O Hf O Hf O O O O Hf O Hf Hf O Hf O Hf O Hf O O O O O O O O O O O O O O O Hf Hf Hf O O O O O O La O O Li La La La La O La O Li O O", "tags": "000100001100000111100001011101001111100100100110101111101101001110011110211212212211111222212122211111211222112122121222111211122212112221212112111111111111111111", "positions_angstrom": [[8.595, 2.858, 5.324], [7.49, 2.323, 7.634], [4.572, 2.184, 7.918], [7.15, 6.462, 13.224], [8.938, 7.068, 8.575], [7.246, 3.088, 6.225], [4.482, 1.883, 6.329], [7.182, 4.684, 6.508], [2.164, 0.33, 15.054], [3.264, 2.072, 10.235], [0.291, 10.341, 7.988], [3.583, 8.041, 5.872], [9.866, 8.601, 6.282], [5.073, 6.066, 6.436], [10.054, 2.414, 5.926], [7.919, 2.355, 11.743], [1.313, 7.688, 12.05], [4.257, 2.952, 9.352], [2.317, 5.453, 14.621], [5.875, 2.416, 5.645], [7.478, 7.368, 6.474], [3.532, 6.531, 6.476], [8.811, 2.454, 8.556], [8.605, 6.404, 12.406], [6.568, 6.095, 7.011], [8.262, 3.621, 9.605], [3.325, 7.572, 10.344], [3.382, 4.916, 13.552], [2.935, 6.519, 7.997], [3.837, 3.373, 13.658], [10.207, 0.818, 5.588], [3.209, 9.513, 6.46], [2.848, 5.506, 12.11], [1.642, 9.31, 12.042], [3.009, 9.404, 13.012], [4.704, 9.822, 10.192], [9.064, 1.162, 9.467], [2.65, 5.409, 5.662], [6.499, 6.269, 8.632], [9.677, 9.367, 10.37], [4.184, 0.282, 6.084], [2.167, 3.931, 6.203], [1.372, 5.854, 10.051], [8.343, 9.506, 8.101], [10.048, 2.59, 7.536], [7.712, 6.807, 9.613], [5.745, 2.722, 10.117], [9.527, 10.202, 8.998], [6.414, 4.495, 11.723], [0.786, 3.398, 5.5], [6.255, 5.074, 13.229], [7.624, 1.131, 12.749], [4.752, 10.113, 14.801], [7.293, 8.189, 10.368], [2.265, 6.668, 11.179], [2.064, 4.099, 7.838], [3.387, 9.106, 9.675], [8.62, 6.267, 19.52], [1.741, 9.798, 5.864], [7.11, 3.353, 10.763], [8.673, 8.107, 7.306], [3.147, 9.31, 8.062], [0.597, 10.321, 12.675], [8.96, 8.008, 12.445], [8.375, 8.991, 11.285], [3.262, 2.797, 5.799], [2.335, 5.307, 8.908], [8.348, 5.967, 10.846], [3.019, 8.375, 15.638], [3.212, 9.658, 14.645], [7.58, 10.238, 11.896], [0.245, 10.005, 6.398], [4.73, 2.817, 23.423], [3.271, 4.289, 17.495], [3.411, 9.715, 19.158], [2.288, 2.816, 23.484], [9.894, 1.206, 19.379], [3.438, 4.566, 23.058], [9.938, 8.065, 21.47], [9.287, 8.141, 16.251], [0.849, 6.315, 21.96], [9.979, 9.821, 23.42], [5.855, 6.346, 19.796], [3.406, 6.485, 18.926], [10.114, 9.932, 15.761], [5.659, 8.023, 17.661], [10.306, 6.667, 15.469], [9.978, 2.82, 23.422], [7.537, 2.818, 23.477], [3.437, 1.065, 23.057], [7.218, 1.068, 21.659], [8.685, 2.887, 19.571], [8.684, 4.567, 23.051], [4.405, 4.644, 19.208], [2.288, 9.814, 23.482], [0.851, 2.817, 21.954], [9.94, 1.074, 21.466], [10.706, 0.802, 14.412], [4.407, 1.131, 19.272], [5.943, 9.775, 19.783], [3.178, 1.376, 17.628], [11.02, 1.396, 17.765], [3.437, 8.064, 23.06], [3.314, 2.901, 19.667], [1.937, 2.906, 18.143], [6.099, 6.318, 21.95], [7.213, 4.568, 21.66], [8.684, 8.067, 23.052], [8.36, 8.373, 18.218], [7.222, 2.786, 18.179], [4.69, 1.068, 21.472], [7.399, 9.457, 15.975], [7.537, 6.318, 23.475], [4.73, 9.82, 23.429], [9.961, 7.876, 19.428], [4.689, 8.072, 21.473], [4.518, 8.047, 19.386], [8.687, 1.068, 23.049], [1.966, 1.067, 21.668], [0.853, 9.815, 21.953], [0.624, 6.276, 19.834], [9.842, 4.597, 19.286], [5.841, 2.732, 19.765], [6.1, 2.817, 21.951], [10.874, 7.982, 17.626], [7.496, 2.392, 16.24], [0.555, 4.415, 17.659], [1.964, 4.568, 21.672], [2.29, 6.315, 23.49], [4.733, 6.318, 23.426], [5.753, 1.074, 17.72], [7.538, 9.818, 23.478], [7.62, 6.758, 16.192], [10.787, 9.818, 19.737], [9.935, 4.573, 21.467], [4.686, 4.572, 21.47], [9.979, 6.317, 23.431], [0.68, 2.889, 19.843], [1.966, 8.062, 21.671], [6.878, 9.835, 17.931], [6.099, 9.818, 21.954], [7.173, 6.211, 18.112], [6.758, 4.071, 14.356], [7.215, 8.069, 21.661], [8.719, 1.003, 13.902], [8.264, 0.7, 18.368], [5.924, 4.545, 17.871], [2.134, 9.785, 10.566], [1.762, 9.978, 17.408], [6.125, 1.361, 13.286], [9.586, 5.417, 13.144], [8.255, 0.685, 15.727], [5.311, 2.251, 15.254], [4.315, 0.886, 11.713], [9.087, 4.239, 15.29], [5.814, 7.95, 15.165], [3.748, 4.522, 9.465], [1.917, 6.17, 16.767], [10.664, 2.641, 14.962], [0.676, 6.26, 13.795], [4.831, 5.771, 13.708], [8.399, 4.555, 17.722]]}, "run_times": ["melt and quench of 2 cells with the learned potential PET-MAD, 64 runs (162 atoms): 2,010 to 5,324 s each on 4 vCPUs (AMD EPYC, Intel Xeon).", "r²SCAN relaxation, 127 runs (162 atoms): 122 to 1,111 s each on 16 vCPUs (AMD EPYC, Intel Xeon).", "HSE06 single point, 4 runs (162 atoms): 418 to 564 s each on 16 vCPUs (AMD EPYC)."]}